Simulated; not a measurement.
{"formula": "La6InAl", "space_group": "P4/mmm", "property": "electric field gradients and quadrupole couplings", "method": {"name": "r²SCAN", "program": "dft", "known_error": "In our tests on 74 crystals, none a known magnet or with a U, 83 quadrupole couplings lay typically 10% from the measured ones, but small ones can be far off, and in four salts with nearly degenerate d orbitals Fe's Mössbauer splittings were mostly 1.6 to 3 times too large."}, "notes": ["The gradients are for atoms at rest. Vzz is the tensor's principal value of largest size. A coupling is the size of eQVzz/h, for the isotope's tabulated quadrupole moment Q (Stone, IAEA, INDC(NDS)-0833, 2021). A site's number counts its element's sites in the structure's order.", "Spin–orbit coupling is left out, which can move the gradients at and beside In. In our tests it moved some heavy elements' by next to nothing, and Bi's in Bi₂Se₃ by over half.", "At La1, La2, La3 and In, a coarser mesh of k-points may change the gradient by up to a quarter, or by 0.04 × 10²¹ V/m² where it is small.", "The gradients are those of the magnetic state, whose order, uneven filling of the orbitals or slight distortion can give a site a gradient or an asymmetry that the structure's symmetry forbids. Where it makes a site's atoms differ, the largest is given. An NQR line leaves out the hyperfine field of that order, which would split it."], "caution": "The crystal's structure or ground state is in some doubt; see the notes after the results.", "structure": {"cell": {"a": 5.036, "c": 10.059}, "sites": [["La", "1a", 0, 0, 0], ["La", "1b", 0, 0, 0.5], ["La", "4i", 0, 0.5, 0.2556], ["In", "1c", 0.5, 0.5, 0], ["Al", "1d", 0.5, 0.5, 0.5]], "relaxed_in": "r²SCAN", "starting_structure": "a calculated one from the Alexandria database"}, "values": {"sites": {"La1": {"Vzz_1e21_V_per_m2": 15.7, "asymmetry": 0.0, "isotope": "139La", "quadrupole_coupling_size_MHz": 78.4, "highest_NQR_line_MHz": 16.8}, "La2": {"Vzz_1e21_V_per_m2": 15.7, "asymmetry": 0.0, "isotope": "139La", "quadrupole_coupling_size_MHz": 78.3, "highest_NQR_line_MHz": 16.8}, "La3": {"Vzz_1e21_V_per_m2": 15.9, "asymmetry": 0.0, "isotope": "139La", "quadrupole_coupling_size_MHz": 79.4, "highest_NQR_line_MHz": 17.0}, "In": {"Vzz_1e21_V_per_m2": 1.04, "asymmetry": 0.0, "isotope": "115In", "quadrupole_coupling_size_MHz": 19.5, "highest_NQR_line_MHz": 3.24}, "Al": {"Vzz_1e21_V_per_m2": -0.21, "asymmetry": 0.0, "Vzz_axis": "along c", "isotope": "27Al", "quadrupole_coupling_size_MHz": 0.73, "highest_NQR_line_MHz": 0.219}}}, "ground_state": {"method": "r²SCAN", "program": "dft", "energy_above_hull_meV_per_atom": 23, "magnetic_order": "ferromagnetic", "kind_of_order_is_decided_in_this_method": false}, "notes_on_the_results": {"notes": ["By Löwdin's projections, Al's p orbital along the axis of Vzz holds 0.78 electrons, and the two across it 0.76 each on average. These counts move charge from anions to cations, so they compare only between sites with like neighbours, and to about 0.03 electron. In our tests an imbalance of under 0.2 electron followed the gradient poorly.", "The remaining notes are on the crystal's structure and ground state.", "The magnetic order is undecided, since the lowest states are too close to rank with confidence. DFT often gives a metal weak moments that the real one lacks, so this one's may not be real."]}, "run_times": {"this_property": ["r²SCAN single point with electric field gradients, 2 runs (8 atoms, spin-polarised): 39 s (810 k-points) and 84 s (1,536 k-points) on 16 vCPUs (AMD EPYC).", "r²SCAN single point (8 atoms, 384 k-points, spin-polarised): 81 s on 4 vCPUs (AMD EPYC).", "Together these used 38 vCPU-minutes."]}}